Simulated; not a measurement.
{"formula": "AlF3", "space_group": "Pm-3m", "property": "surface energy and band edges", "of": {"face": "(1 0 0)", "termination": "half a plane of F, with AlF2 at 1.80 Å beneath it as cut"}, "method": {"name": "r²SCAN on a slab, with HSE06 for the band edges that are marked so", "program": "dft", "known_error": "In our tests on ten faces, ionisation energies were on average 0.4 eV off in HSE06 and 0.8 in r²SCAN, and up to 1.1 and 1.7 too low (MgO), and seven faces' affinities 0.3 and 0.4 eV off on average, and up to 0.9 and 1.2; the surface energy is untested."}, "notes": ["The band edges are the crystal's own, and leave out the face's states in the gap.", "The cut leaves half of one plane on each side, and a face that ends in a whole plane can have very different values.", "The cut breaks 7.7 Al–F (1.80 Å) bonds per nm², for the two new faces together.", "The slab is bare and stoichiometric. A learned potential (PET-OMat) chose its cut and starting positions, from which r²SCAN relaxed it, with its middle held. A reconstruction may have been missed.", "The remaining notes are on the crystal's structure and ground state.", "A real form can lie above another if it is made at high pressure or temperature. DFT can also misrank two forms, as r²SCAN puts rutile above anatase, and hcp Co above bcc.", "The gap of a halide in r²SCAN is typically 25 to 35% too narrow, by our tests."], "caution": "Some of these results are doubtful; see the notes after them.", "structure": {"cell": {"a": 3.596}, "sites": [["Al", "1a", 0, 0, 0], ["F", "3d", 0.5, 0, 0]], "relaxed_in": "r²SCAN", "starting_structure": "a calculated one from the Materials Project", "slab": {"atoms": 48, "thickness_A": 21.6, "surface_cell": {"a": 5.08, "b": 5.08, "gamma": 90.0}}}, "values": {"surface_energy_J_per_m2": 1.01, "ionisation_energy_eV": 12.1, "electron_affinity_eV": 3.44, "ionisation_energy_hse06_eV": 13.27, "electron_affinity_hse06_eV": 3.15, "gap_at_face_eV": 6.51, "filled_surface_states_above_valence_top_eV": 2.15, "tensile_surface_stress_averaged_over_directions_N_per_m": 0.9, "outer_atoms_move_out_from_slab_middle_A": {"F": 0.05}}, "ground_state": {"method": "r²SCAN", "program": "dft", "energy_above_hull_meV_per_atom": 10, "magnetic_order": "none"}, "notes_on_the_results": {"notes": ["The gap is wider than any in our tests, so the band edges may be off by more than in those.", "The remaining notes are on the crystal's structure and ground state.", "The crystal lies 10 meV per atom above another structure of this formula, a measured one (COD 1000467) in space group R-3c."]}, "run_times": {"this_property": ["The learned potential PET-OMat, first guess at the structure, which DFT may not use (4 atoms): 11 s on 4 vCPUs (Intel Xeon).", "The learned potential PET-OMat, screening and relaxations of candidate slabs, 3 runs (at most 128 atoms): from 46 s (1 face) to 5.4 min (7 faces) on 16 vCPUs (AMD EPYC), summing to 8.6 min.", "r²SCAN relaxation in a fixed cell, 6 runs (cell with vacuum): from 13 s (32 atoms, 16 k-points, 6 steps) to 44 s (88 atoms, 6 k-points, 6 steps) on 16 vCPUs (AMD EPYC), summing to 2.1 min.", "r²SCAN single point, 10 runs: from 6 s (4 atoms, 240 k-points) to 41 s (56 atoms, 4 k-points, cell with vacuum) on 4 vCPUs, summing to 3.6 min.", "r²SCAN single point, 2 runs (9 k-points, cell with vacuum): 17 s (56 atoms) and 26 s (88 atoms) on 16 vCPUs (AMD EPYC).", "r²SCAN single point with band energies, 3 runs (cell with vacuum): from 24 s (48 atoms, 16 k-points, bands at 17 k-points) to 53 s (88 atoms, 9 k-points, bands at 16 k-points) on 16 vCPUs (AMD EPYC), summing to 1.7 min.", "r²SCAN single point with band energies, 2 runs (4 atoms, bands at 1 k-point): 5 s (108 k-points) and 5 s (128 k-points) on 4 vCPUs (AMD EPYC).", "HSE06 single point with band energies (4 atoms, 108 k-points, bands at 1 k-point): 4 s on 16 vCPUs (AMD EPYC).", "HSE06 single point, 3 runs (cell with vacuum): from 46 s (32 atoms, 9 k-points) to 8.3 min (56 atoms, 4 k-points) on 16 vCPUs (AMD EPYC), summing to 10 min.", "Together these used 6.5 vCPU-hours.", "These runs were for 3 cuts of its faces together."]}}